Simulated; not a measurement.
{"formula": "CuMnO2", "space_group": "C2/m", "property": "relaxed structure and ground state", "method": {"name": "r²SCANh", "program": "dft", "in_general": "The crystal is relaxed with density functional theory in a plane-wave PAW code, using r²SCANh, a hybrid of r²SCAN with a tenth of exact exchange, with spin. DFT starts from a learned potential's guess (PET-MAD or PET-OMat) where that lies near the starting structure, and from the starting structure too where the guess goes far. A few collinear magnetic orders are tried wherever a moment survives, and the relaxation keeps the starting symmetry unless such an order lowers it. All this is at 0 K, for perfectly ordered crystals, without zero-point energy, spin–orbit coupling, a Hubbard U or long-range dispersion forces. Here r²SCAN relaxes each crystal first and searches its magnetic orders. r²SCANh then relaxes it again on a coarser k-mesh, and its energy is corrected to the usual mesh by the change that r²SCAN shows between the two. That leaves an error of about 2 meV per atom in an insulator, and up to 20 in a metal. Where both functionals give a crystal no moments and a gap of over 0.15 eV, and r²SCAN shows that the coarser mesh displaces its structure, that is corrected in the same way."}, "structure": {"cell": {"a": 5.601, "b": 2.87, "c": 5.863, "beta": 103.97}, "sites": [["Cu", "2a", 0, 0, 0], ["Mn", "2d", 0, 0.5, 0.5], ["O", "4i", 0.0919, 0, 0.3209]], "relaxed_in": "r²SCANh", "starting_structure": "a calculated one from the Materials Project", "before_relaxation": {"space_group": "C2/m", "cell": {"a": 5.575, "b": 2.893, "c": 5.875, "beta": 103.97}, "sites": [["Cu", "2a", 0, 0, 0], ["Mn", "2d", 0, 0.5, 0.5], ["O", "4i", 0.095, 0, 0.32]]}}, "values": {"volume_Å3_per_atom": 11.43, "density_g_per_cm3": 5.46, "formation_energy_eV_per_atom": -1.544, "band_gap_eV": 1.69, "least_direct_gap_eV": 2.1, "magnetic_order": "antiferromagnetic", "net_spin_moment_μB_per_formula_unit": 0.0, "largest_atomic_spin_moment_μB": 3.31}, "notes_on_the_results": {"notes": ["Relaxed CuMnO₂: space group C2/m, 4 atoms in the primitive cell, 11.43 Å³ per atom, 5.46 g/cm³", "Neighbours: Cu has 2 O at 1.83 Å (180° apart) and 2 Cu at 2.87 Å. Mn has 6 O (4 at 1.92 and 2 at 2.27 Å) [MnO₆ octahedron, uneven bonds, angles 83 to 97°]. O has 1 Cu at 1.83 Å and 3 Mn (2 at 1.92 and 1 at 2.27 Å). The shortest Mn–Mn distance is 2.87 Å and Cu–Mn 3.26 Å.", "Formation energy: −1.544 eV per atom, from fcc Cu (space group Fm-3m), antiferromagnetic δ-Mn (space group Im-3m, not its usual form) and O₂ molecules.", "Magnetism: antiferromagnetic, with no net moment. Spins are opposed in all of the Mn–Mn pairs at 2.87 Å and in half at 3.15 Å. The spins form alternating (110) layers, 2.5 Å apart. The moments within atomic spheres, whose radii are about 0.4 of each atom's shortest bond and so grow with it, are Mn ±3.31, O ±0.04 μB. r²SCAN searched the magnetic orders from nine collinear starts, and its best with opposed spins was then relaxed in r²SCANh, as were parallel spins. In r²SCANh it lies 42 meV per Mn below them. In r²SCAN itself, the best order with opposed spins lies 49 meV per Mn below parallel spins.", "This order strains the crystal by up to 0.3%, which is averaged out in the structure above.", "r²SCAN had relaxed the crystal to 11.45 Å³ per atom.", "Band gap (r²SCANh): 1.69 eV, indirect. The least direct gap is 2.10 eV. That is in the zone of the magnetic cell, which is twice as large as the crystal's primitive cell and folds its bands. On this structure r²SCAN's gap is 0.93 eV, and its least direct gap is 1.15 eV."]}, "run_times": {"this_calculation": ["r²SCAN single point, 19 runs (spin-polarised): from 5 s (4 atoms, 192 k-points) to 27 s (4 atoms, 800 k-points) on 4 vCPUs (Intel Xeon), summing to 3.9 min.", "r²SCAN single point, 3 runs (spin-polarised): from 5 s (16 atoms, 100 k-points, light settings) to 14 s (8 atoms, 420 k-points) on 16 vCPUs (AMD EPYC), summing to 27 s.", "r²SCAN relaxation (4 atoms, 384 k-points, spin-polarised, 7 steps): 11 s on 4 vCPUs (Intel Xeon).", "r²SCAN relaxation (8 atoms, 216 k-points, spin-polarised, 5 steps): 9 s on 16 vCPUs (AMD EPYC).", "r²SCANh single point, 3 runs (spin-polarised): from 12 s (4 atoms, 192 k-points) to 49 s (8 atoms, 96 k-points) on 16 vCPUs, summing to 79 s.", "PBEsol+U single point, 4 runs (spin-polarised): from 3 s (4 atoms, 50 k-points) to 4 s (8 atoms, 32 k-points) on 4 vCPUs (Intel Xeon), summing to 14 s.", "PBEsol+U search for the lowest filling of the orbitals, 2 runs (spin-polarised, light settings): 2 s (4 atoms, 50 k-points) and 3 s (8 atoms, 32 k-points) on 4 vCPUs (Intel Xeon).", "r²SCANh single point, 2 runs (spin-polarised): 59 s (4 atoms, 192 k-points) and 2.4 min (8 atoms, 96 k-points) on 16 vCPUs.", "r²SCANh relaxation, 2 runs (spin-polarised): 26 s (4 atoms, 192 k-points, 6 steps) and 49 s (8 atoms, 96 k-points, 4 steps) on 16 vCPUs (AMD EPYC).", "r²SCAN single point with band energies, 3 runs (8 atoms, 450 k-points, spin-polarised): from 14 s (bands at 68 k-points) to 32 s (bands at 730 k-points) on 16 vCPUs, summing to 61 s.", "r²SCANh single point with band energies (8 atoms, 72 k-points, bands at 5 k-points, spin-polarised): 23 s on 16 vCPUs (Intel Xeon).", "Together these used 2.4 vCPU-hours."]}}